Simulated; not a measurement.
{"formula": "Na3InAs2", "space_group": "P2_1/c", "property": "orbital make-up of the electronic states", "method": {"name": "r²SCAN, with Löwdin's projections of the states", "program": "our DFT code", "known_error": "In our tests on 61 crystals, our DFT code and VASP agreed within 0.05 eV on a centre and 1 point on a share nine times in ten, but another choice of orbitals often changes a share by 10 to 60% of itself, and typically moves a centre by 0.1 eV, or by 0.3 for an early metal's d and 0.7 for a metal's p."}, "notes": ["Our DFT code projects the states on free atoms' orbitals, made orthogonal by Löwdin's method, and our own script averages over energy, so counts and shares are approximate.", "A shell's centre is the mean energy of the middle 80% of its filled states, over all its element's atoms, and its marks are the means around their 10% and 90% points. Its count includes its share of the bonds, so a formally empty shell has one too.", "Energies are from the valence-band top, and states are counted down to −17 eV. A shell may have gaps between its marks, so its centre is a mean and needn't be a level. Weight in a distant band can pull a mark far out, and the centre too.", "The shares of the highest filled and the lowest empty state are means over any states that are degenerate with them. Those within 0.3 eV can differ, since a flatter band nearby can outweigh that state.", "The rest of the states lies in shells that aren't named, such as most elements' outer s, or in no orbital, as between the atoms. Most metals' empty p shells aren't projected on, so their neighbours' counts and shares take in part of that weight.", "These states are calculated without spin–orbit coupling, which would split In 5p."], "caution": "Some of these results are doubtful; see the notes after them.", "values": {"filled_shells": {"In 5s": {"electrons_per_atom": 1.1, "centre_eV": -5.78, "lower_mark_eV": -10.6, "upper_mark_eV": -3.7}, "In 5p": {"electrons_per_atom": 1.9, "centre_eV": null, "lower_mark_eV": null, "upper_mark_eV": -1.2}, "As 4s": {"electrons_per_atom": 1.7, "centre_eV": -9.91, "lower_mark_eV": -10.7, "upper_mark_eV": -6.5}, "As 4p": {"electrons_per_atom": 4.3, "centre_eV": -1.59, "lower_mark_eV": -4.0, "upper_mark_eV": -0.5}}, "shares_within_0.3_eV_of_the_valence_band_top_percent": {"As 4p": 95, "In 5p": 1, "the rest": 3}, "shares_within_0.3_eV_of_the_conduction_band_bottom_percent": {"As 4p": 31, "As 4s": 25, "In 5s": 11, "In 5p": 2, "the rest": 30}, "shares_of_the_highest_filled_state_percent": {"As 4p": 97, "the rest": 2}, "shares_of_the_lowest_empty_state_percent": {"As 4s": 31, "As 4p": 20, "In 5s": 11, "In 5p": 1, "the rest": 37}}, "structure": {"cell": {"a": 9.678, "b": 7.517, "c": 15.691, "beta": 92.76}, "sites": [["Na", "4e", 0.0604, 0.0108, 0.3944], ["Na", "4e", 0.1171, 0.1524, 0.046], ["Na", "4e", 0.1783, 0.51, 0.3616], ["Na", "4e", 0.3123, 0.0303, 0.6485], ["Na", "4e", 0.373, 0.1519, 0.2966], ["Na", "4e", 0.4337, 0.5258, 0.6058], ["In", "4e", 0.1374, 0.6516, 0.7089], ["In", "4e", 0.3748, 0.6403, 0.9579], ["As", "4e", 0.093, 0.2117, 0.2255], ["As", "4e", 0.1513, 0.7372, 0.5397], ["As", "4e", 0.3722, 0.2215, 0.4767], ["As", "4e", 0.3776, 0.7406, 0.792]], "relaxed_in": "r²SCAN", "starting_structure": "a measured one from the Crystallography Open Database"}, "ground_state": {"method": "r²SCAN", "program": "our DFT code", "energy_above_hull_meV_per_atom": 0, "magnetic_order": "none"}, "notes_on_the_results": {"notes": ["Part of In 5p lies far down, among the s bands, which pull its lower mark down to −10.0 eV, and can pull its centre too, which comes out at −3.97 eV, so neither is given as a value.", "At the conduction-band bottom the band is so light that few k-points lie near it, so the shares within 0.3 eV of it may be off by 10 points.", "The remaining notes are on the crystal's structure and ground state.", "Learned potentials relaxed some other structures of this formula and put them higher, and DFT didn't calculate them, so one may still be lower.", "At its size, the gap in r²SCAN is typically 20 to 40% too narrow, by our tests, and can be under half the real one."]}, "run_times": {"this_property": ["Our DFT code, r²SCAN single point with density of states (48 atoms, 36 k-points, 192-point k-mesh for the density of states): 5.1 min on 16 vCPUs (AMD EPYC)."]}}